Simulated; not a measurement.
{"formula": "SrMoO4", "space_group": "P2_1/c", "property": "point defect", "of": {"defect": "interstitial H"}, "method": {"name": "DD-RSH-CAM supercell at one k-point, with the atoms held where r²SCAN left them after a search in PBEsol, and corrected for its size", "program": "VASP 6.6.1, with our DFT code for the band gap and the permittivities, and pydefect 0.10.1 for the correction", "known_error": "Hydrogen's levels were 0.13 eV from measured ones on average in eight semiconductors, though in wide gaps it came out deep where a shallow state is also seen."}, "notes": ["Charges from +1 to −1 were calculated, in a supercell of 72 atoms whose images lie 10.3 Å apart. There, at one mean-value k-point, away from Γ, VASP relaxed eleven defect structures with PBEsol, and then, with r²SCAN, the best at each charge that the defect held. A relaxation stops, often at its first step in the second functional, once it is predicted to gain under 4 meV more in the first or 8 meV in the second, and that gain is counted. One that runs out of steps may have up to 50 meV left. The size correction (after Kumagai and Oba) uses a static permittivity of 7.6 to 11.5 by axis.", "VASP then ran DD-RSH-CAM on three of the defect's structures and on the perfect cell, with the atoms held. Those are the states that were stable in r²SCAN or might become so, and the hybrid hasn't tested any other charge. The valence-band top is the perfect cell's highest level, moved by r²SCAN's step from its k-point to the true top, and the gap of 7.7 eV is DD-RSH-CAM's by our DFT code. DD-RSH-CAM's share of exact exchange falls from 100% at short range to 31% at long range, which is the inverse of the crystal's electronic permittivity, and is half way between at 0.3 Å. Where a band edge is made of d levels whose shell isn't full, DD-RSH-CAM's gap can be far too wide: by 1 to 3 eV in the monoxides from MnO to NiO (Liu et al., 2020, J. Phys.: Condens. Matter 32, 015502). In our tests it is 0.7 eV too wide in TiO₂, whose shell is empty, and in LiCoO₂, whose cobalt has no moment, it is 6.5 eV where HSE06 gives 4.2.", "Only its likeliest places were calculated, so a lower one may have been missed. Only the nearest neighbours are listed, so longer bonds may be left out.", "The remaining notes are on the crystal's structure and ground state.", "In a wide-gap oxide of Ti, V, Nb, Ta, Mo or W, the gap in r²SCAN is typically 0 to 15% below the measured edge of absorption, by our tests."], "caution": "Some of these results are doubtful; see the notes after them.", "values": {"host_band_gap_eV": 7.71, "stable_charges": [1, 0, -1], "transition_levels": [{"charges": "+1/0", "above_valence_band_eV": 5.3, "below_conduction_band_eV": 2.41}, {"charges": "0/-1", "above_valence_band_eV": 6.74, "below_conduction_band_eV": 0.97}]}, "structure": {"cell": {"a": 7.088, "b": 7.521, "c": 8.726, "beta": 126.66}, "sites": [["Sr", "4e", 0.1727, 0.1522, 0.2731], ["Mo", "4e", 0.3152, 0.6653, 0.1965], ["O", "4e", 0.1239, 0.6498, 0.6116], ["O", "4e", 0.1845, 0.0025, 0.7486], ["O", "4e", 0.3373, 0.6043, 0.0128], ["O", "4e", 0.392, 0.2188, 0.113]], "relaxed_in": "r²SCAN", "starting_structure": "a guess, made by putting other elements into another crystal's structure, and relaxing or resizing it with learned potentials"}, "ground_state": {"method": "r²SCAN", "program": "our DFT code", "energy_above_hull_meV_per_atom": 53, "magnetic_order": "none"}, "notes_on_the_results": {"notes": ["As the Fermi level rises through the gap, the defect's charge goes from +1 to 0, then −1. (+1/0) lies 5.30 eV above the valence-band top and 2.41 eV below the conduction-band bottom. (0/−1) lies 6.74 eV above the valence-band top and 0.97 eV below the conduction-band bottom.", "Counting from the valence-band top, the study from r²SCAN's energies, in HSE06's gap of 5.7 eV, has (+1/0) at 4.30 eV; (0/−1) at 4.58 eV. That puts (+1/0) 1.45 eV and (0/−1) 1.16 eV below HSE06's conduction-band bottom.", "At a charge of +1, it has 2 O at 1.11 to 1.35 Å. At a charge of 0, with one unpaired electron and 86% of the atoms' spin on one Mo, it has 1 O at 1.00 Å. At a charge of −1, it has 2 Mo at 2.08 Å and 4 O at 2.37 to 2.48 Å.", "At a charge of 0, DD-RSH-CAM leaves a force of 1.3 eV/Å, net of any in the perfect cell, on an atom, so that state might gain up to some tenths of an eV by relaxing.", "In the study in r²SCAN, the last electron at a charge of −1 is bound hardly more deeply, if at all, than one that traps itself in the perfect crystal, which gains 1.10 eV with its self-interaction avoided. So it may belong or pass to the host, and that charge may not be stable.", "The remaining notes are on the crystal's structure and ground state.", "The crystal lies 53 meV per atom above another structure of this formula, one from the Materials Project in space group I4_1/a."]}, "run_times": {"this_property": ["Our DFT code, r²SCAN DFPT permittivity and Born charges with their ground state (24 atoms, 30 k-points, further k-points of its own for the field's response): 19 s on 16 vCPUs (AMD EPYC).", "Our DFT code, RPA@r²SCAN dielectric matrix at one q-point with its ground state (24 atoms, 2 k-points, 1,557 empty bands, 150 eV screening cutoff): 47 s on 16 vCPUs (AMD EPYC).", "Our DFT code, DD-RSH-CAM single point (24 atoms, 20 k-points): 1.8 min on 16 vCPUs (Intel Xeon).", "Our DFT code, DD-RSH-CAM's screened stand-in single point with band energies (24 atoms, 20 k-points, bands at 5 k-points): 2.8 min on 16 vCPUs (AMD EPYC).", "Our DFT code, r²SCAN single point (24 atoms, 30 k-points): 12 s on 4 vCPUs (AMD EPYC).", "Our DFT code, HSE06 single point with band energies (24 atoms, 20 k-points, bands at 5 k-points): 2.6 min on 16 vCPUs (AMD EPYC).", "Our DFT code, r²SCAN single point with band energies (24 atoms, 48 k-points, bands at 4 k-points): 15 s on 4 vCPUs (AMD EPYC).", "Our DFT code, r²SCAN DFPT Γ-point phonons, permittivity and Born charges with their ground state (24 atoms, 30 k-points, further k-points of its own for the field's response): 71 s on 16 vCPUs (AMD EPYC).", "pydefect, finite-size charge corrections, 13 runs: 2 to 3 s each on 4 vCPUs, summing to 27 s.", "Its runs, timed or not, include those on the perfect crystal, and the semilocal search for the defect's structures."]}}